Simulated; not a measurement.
{"formula": "TmAu2", "space_group": "I4/mmm", "property": "a structure, formation energy and energy above competing phases from up to four learned potentials", "method": {"name": "a look by learned potentials, starting from the crystal as relaxed in r²SCAN", "program": "UPET 0.3.1; MACE 0.3.16; ASE 3.30", "run_in": "the learned potential PET-OMat", "as_run": ["Learned potentials relaxed the crystal again, with its symmetry kept, so the structure and all values here come from their relaxations and not from DFT's. They give no moments and no gap. This is PET-OMat's structure."], "in_general": "Up to four learned potentials, and not DFT, relax the crystal, its elements and its likeliest competing phases: PET-MAD 1.6 and PET-OMATPES, which learned r²SCAN, and PET-OMat and MACE-MPA-0, which learned PBE. The first that suits it gives the values. None has dispersion or tells magnetic orders apart. For nine in ten dense, nonmagnetic crystals, volume was within 1% of r²SCAN's, and energy above competing phases within 25 meV per atom. ASE relaxes each structure, and our own scripts compare their energies. A gas is taken as a solid, with a fixed correction to r²SCAN's gas in the potentials that learned that functional.", "caveats": ["PET-OMat learned PBE, so this tool's usual accuracy against r²SCAN doesn't hold here. In our tests its volumes were typically 2% larger than r²SCAN's, and its formation energies up to 0.3 eV per atom higher, though most of that cancelled in the energy above competing phases.", "Our PAW files hold the 4f electrons of Tm in the core, as those of a trivalent ion, so its 4f moments and levels are left out unless a method treats that shell by name."]}, "notes": ["potential | learned from | space group | volume (Å³ per atom) | formation energy (eV per atom) | height above the lowest mixture (meV per atom)", "PET-MAD is left out, since it didn't learn Tm soundly. PET-OMATPES is left out, since it learned Tm with 4f in the valence, where our DFT holds it in the core.", "PET-OMat learned PBE, so this tool's usual accuracy against r²SCAN doesn't hold here. In our tests its volumes were typically 2% larger than r²SCAN's, and its formation energies up to 0.3 eV per atom higher, though most of that cancelled in the energy above competing phases.", "Fixed settings of the potentials' relaxations of a crystal and its competing phases, unless a run says otherwise: BFGS moves the atoms and the cell together, in steps of up to 0.15 Å, until the forces are under 0.003 eV/Å or ten energies in a row lie within 0.04 meV per atom. It stops after 300 steps, or fewer in a cell of over 20 atoms, and has then settled only if its energy moved by under 2 meV per atom in the last fifth of those steps."], "structure": {"cell": {"a": 3.67, "c": 8.91}, "sites": [["Tm", "2a", 0, 0, 0], ["Au", "4e", 0, 0, 0.3356]], "relaxed_in": "r²SCAN", "starting_structure": "a measured one from the Crystallography Open Database"}, "values": {"volume_in_a_learned_potential_at_its_own_relaxed_structure_in_Å³_per_atom": 20.51, "formation_energy_in_a_learned_potential_at_its_own_relaxed_structures_in_eV_per_atom": -0.906, "energy_above_competing_phases_in_a_learned_potential_at_its_own_relaxed_structures_in_meV_per_atom": -71}, "notes_on_the_results": {"notes": ["Learned potentials relaxed the crystal again, with its symmetry kept, so the structure and all values here come from their relaxations and not from DFT's. They give no moments and no gap. This is PET-OMat's structure.", "Relaxed TmAu₂: space group I4/mmm, 3 atoms in the primitive cell, 20.51 Å³ per atom, 15.19 g/cm³", "{\"group\": \"I4/mmm\", \"cell\": {\"a\": 3.706, \"c\": 8.963}, \"sites\": [[\"Tm\", \"2a\", 0, 0, 0], [\"Au\", \"4e\", 0, 0, 0.3355]]}", "Neighbours: Tm has 10 Au at 3.01 Å. Au has 5 Au (1 at 2.95 and 4 at 3.04 Å) and 5 Tm at 3.01 Å. The shortest Tm–Tm distance is 3.71 Å.", "PET-OMat | PBE | I4/mmm | 20.51 | −0.906 | −71", "MACE-MPA-0 | PBE | I4/mmm | 20.70 | −0.886 | −73", "Each potential's energies are on its own scale. It relaxed the elements too, and the listed phases that were likeliest to compete: 3 compounds of other formulas. In PET-OMat the energy above these competing phases is −71 meV per atom, which is the height above the mixture.", "In each potential, the lowest mixture is 52% Tm₇Au₁₀ (structure by analogy, space group Cmce) and 48% TmAu₃ (from the Materials Project, space group Pmmn), by atoms.", "Relaxing the crystal took 9 steps in PET-OMat and 9 steps in MACE-MPA-0."]}, "run_times": {"this_calculation": ["The learned potentials MACE-MPA-0 and PET-OMat, relaxation in each, 7 runs: from 9 s (2 atoms) to 18 s (34 atoms) on 4 vCPUs, summing to 81 s.", "The learned potentials MACE-MPA-0, PET-MAD, PET-OMat and PET-OMATPES, relaxation in each (1 atom): 28 s on 4 vCPUs (AMD EPYC).", "Together these used 7.3 vCPU-minutes."]}}